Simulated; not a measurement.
{"material": "amorphous In₅₀Si₃₀Zn₂₀ oxide", "nominal_atomic_percent": {"In": 19.61, "O": 60.78, "Si": 11.76, "Zn": 7.84}, "how_its_cells_were_made": "The learned potential PET-MAD-S 1.6 cooled 6 melts of about 102 atoms (starting temperature 3400 to 3900 K) at 74 to 86 K/ps, with its pressure corrected to DFT's, to 45% of their starting temperature, and then to 300 K in a few ps. VASP, in r²SCAN+rVV10 without spin, then relaxed each glass's atoms and volume at 0 K. Springs kept the hot anions from pairing. So fast a quench leaves more disorder than a real glass has, and the composition may really crystallise or unmix.", "cell": "Number 3 of 6. One cell's values scatter about the glass's.", "atoms_in_the_cell": {"In": 20, "O": 62, "Si": 12, "Zn": 8}, "structure": {"method": "A learned potential's quench, last relaxed in r²SCAN+rVV10 by our DFT code.", "cubic_cell_side_angstrom": 10.846, "positions_angstrom": {"In": [[5.85, 0.58, 3.79], [3.97, 5.14, 2.85], [7.22, 5.38, 2.48], [1.96, 2.07, 7.71], [1.28, 9.4, 2.31], [8.79, 7.91, 7.66], [6.02, 6.12, 5.49], [5.14, 9.03, 0.94], [2.57, 9.95, 9.69], [1.9, 3.87, 0.57], [3.9, 7.35, 8.28], [2.76, 4.95, 5.9], [5.51, 0.75, 9.5], [8.98, 2.24, 4.44], [0.05, 10.18, 5.44], [9.89, 5.1, 6.8], [2.0, 1.81, 4.02], [9.08, 0.37, 7.85], [0.0, 0.88, 10.66], [3.46, 10.26, 6.53]], "O": [[0.17, 4.4, 1.81], [4.17, 1.72, 4.45], [4.82, 4.33, 4.69], [8.63, 6.3, 1.2], [0.09, 1.57, 8.64], [2.69, 3.76, 9.25], [1.99, 3.84, 4.26], [5.77, 1.63, 1.98], [7.17, 1.21, 8.39], [9.94, 3.97, 5.11], [10.3, 6.49, 3.42], [2.97, 5.7, 1.0], [3.44, 0.66, 8.35], [7.64, 9.57, 7.28], [10.38, 9.43, 7.33], [3.42, 8.02, 10.38], [6.33, 7.33, 0.72], [9.54, 7.12, 5.84], [9.58, 0.91, 5.9], [9.65, 2.54, 0.42], [1.54, 6.79, 6.13], [5.48, 6.48, 3.37], [1.72, 1.88, 0.3], [6.13, 4.07, 8.07], [8.55, 8.52, 3.77], [7.65, 5.66, 9.79], [2.1, 6.32, 8.78], [1.07, 8.65, 4.31], [4.27, 6.14, 6.62], [2.41, 0.22, 2.85], [7.87, 5.95, 4.35], [8.51, 3.57, 2.64], [8.39, 8.19, 10.09], [5.71, 4.37, 1.58], [3.74, 3.04, 6.66], [6.63, 10.1, 10.57], [7.97, 0.39, 3.63], [5.17, 6.02, 9.27], [5.09, 9.1, 7.83], [1.76, 0.68, 5.9], [8.63, 9.71, 1.43], [3.29, 8.27, 2.0], [6.44, 2.47, 5.53], [4.12, 10.71, 0.05], [6.25, 8.2, 5.51], [5.49, 10.64, 5.84], [1.05, 7.52, 1.03], [2.6, 6.35, 3.93], [10.63, 2.13, 2.98], [10.37, 10.31, 3.28], [9.19, 10.66, 9.91], [5.12, 2.63, 10.48], [7.21, 6.37, 7.34], [3.57, 3.11, 1.81], [0.42, 4.56, 9.94], [3.45, 8.59, 5.18], [1.09, 10.05, 0.27], [2.37, 8.94, 7.89], [8.89, 3.63, 7.86], [10.2, 6.54, 8.29], [5.66, 9.65, 2.81], [1.15, 4.22, 7.31]], "Si": [[6.17, 9.35, 6.62], [2.66, 7.3, 0.83], [9.08, 7.07, 4.31], [6.57, 5.54, 8.58], [2.18, 7.6, 4.87], [9.91, 3.15, 1.91], [1.52, 4.85, 8.79], [4.84, 2.85, 5.42], [8.8, 9.96, 3.03], [5.15, 2.89, 1.25], [8.18, 9.72, 10.73], [7.69, 6.89, 0.01]], "Zn": [[3.11, 0.99, 1.27], [4.96, 8.3, 3.91], [4.56, 4.03, 9.18], [10.52, 6.33, 1.46], [9.77, 3.37, 9.47], [7.27, 2.75, 7.3], [0.83, 7.72, 7.75], [0.34, 4.8, 3.88]]}}, "density": {"method": "The volume that VASP's r²SCAN+rVV10 gave after the learned potential's quench.", "known_error": "It was 4% from the measured density (root mean square) in 45 oxide glasses and dense films.", "g_per_cm3": 5.4}, "thermal_conductivity": {"method": "Calculated by the harmonic theory of Allen and Feldman, in r²SCAN+rVV10 without spin, by our plane-wave PAW DFT code. That relaxed the cell's atoms again at its volume, to 0.003 eV/Å, and found its force constants by perturbation theory, at 500 eV and Γ. They were interpolated to 4×4×4 wavevectors, with the long-ranged forces of the Born charges. A mode's diffusivity sums its couplings to the others by the heat flux, and we gave that sum's delta function a Gaussian's standard deviation of 1.1 meV, which is four spacings of the lower half of the modes. The modes have Bose–Einstein statistics, and the structure is frozen at every temperature. Anharmonicity, the long free paths of sound waves, any electrons' heat and a film's interfaces are left out.", "known_error": "It usually reads low, and it failed its check on films. For about 55 bulk oxide glasses at room temperature, it gave a median 0.8 of the measured value, and 0.65 to 1.1 for eight in ten. About a quarter of those were measured as diffusivities, which we multiplied by our own heat capacities. For 19 oxide and nitride films the median was 0.8 too, but that range was 0.5 to 1.6, and it predicted the changes between one laboratory's films no better than assuming none. In–Zn and In–Ga–Zn oxides read 0.45 to 0.75, and no oxide of Hf or Zr could be checked. Other temperatures are nearly unchecked, and the cold values can be much lower still, as Si₃N₄'s was at 100 K.", "at_300_k_w_per_m_k": 0.676, "along_x_y_and_z_at_300_k_w_per_m_k": [0.65, 0.707, 0.671], "by_temperature_w_per_m_k": {"100 K": 0.401, "150 K": 0.516, "200 K": 0.59, "250 K": 0.64, "300 K": 0.676, "400 K": 0.721, "500 K": 0.747, "600 K": 0.763}}, "dielectric_response": {"method": "Perturbation theory in r²SCAN+rVV10 by our DFT code, on a shifted 2×2×2 mesh, with the ions' part from the harmonic modes at Γ. One soft mode can dominate that part in a cell.", "known_error": "These weren't themselves checked against measurements. In 356 oxide cells both constants were a median 2% above those of a method in VASP, whose static constant erred by about 25% against measured oxides. That one was 1.6 to 1.8 times too high for five of nine films with much La or Zr, and only 0.4 to 0.6 of the four highest measured constants, those of Nb₂O₅, SrTa₂O₆, LaLuO₃ and a bismuth borate.", "electronic_dielectric_constant": 3.64, "static_dielectric_constant": 11.6, "mean_born_charges_e": {"In": 3.25, "O": -1.95, "Si": 3.23, "Zn": 2.12}}, "run_times": ["r²SCAN+rVV10 relaxation, perturbation theory with a field and Allen–Feldman sums in our DFT code (102 atoms): 645 s on 16 vCPUs (AMD EPYC)."]}